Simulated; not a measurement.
{"formula": "AcCuIrO5", "space_group": "P-1", "property": "band gap", "method": {"name": "HSE06, without phonons or spin–orbit coupling", "program": "The DFT code (and the DFT code for the ground state's spin–orbit coupling)", "known_error": "In our tests on 44 magnetic insulators of 3d metals, HSE06 missed the measured gap, mostly an edge of absorption, by 0.7 eV on average, and was usually too wide."}, "notes": ["Whether the gap is direct is judged in the zone of the magnetic cell, which is twice as large as the crystal's primitive cell and folds its bands.", "Spin–orbit coupling, which is left out, may change this gap.", "An atomic sphere holds only a third to three quarters of a 4d or 5d ion's spin.", "The remaining notes are on the crystal's structure and ground state.", "r²SCAN binds monovalent Cu in oxides too weakly against divalent Cu and the metal, by about 0.1 eV for each Cu atom in our test against measurement. So it makes Cu₂O unstable against CuO and Cu, though the real one is stable.", "The magnetic orders were compared without spin–orbit coupling, which is strong on Ir, and can change which is lowest.", "r²SCAN can choose the wrong magnetic order, or give one to a crystal that really has none."], "caution": "Some of these results are doubtful; see the notes after them.", "structure": {"cell": {"a": 5.35, "b": 5.89, "c": 7.047, "alpha": 98.02, "beta": 93.28, "gamma": 112.28}, "sites": [["Cu", "2i", 0.42, 0.8131, 0.3075], ["Ac", "2i", 0.3152, 0.6246, 0.7794], ["Ir", "1a", 0, 0, 0], ["Ir", "1b", 0, 0, 0.5], ["O", "2i", 0.0954, 0.7223, 0.4238], ["O", "2i", 0.1823, 0.0214, 0.7601], ["O", "2i", 0.219, 0.3528, 0.0777], ["O", "2i", 0.2953, 0.9096, 0.096], ["O", "2i", 0.3787, 0.2414, 0.4891]], "relaxed_in": "r²SCAN", "starting_structure": "a calculated one from the Alexandria database"}, "values": {"band_gap_eV": 1.49, "gap_type": "indirect, but nearly direct", "least_direct_gap_eV": 1.5, "band_gap_with_spin_orbit_eV": null, "sizes_of_the_largest_moments_within_atomic_spheres_μB": {"Ir": 0.87, "Cu": 0.67, "O": 0.21}}, "ground_state": {"method": "r²SCAN", "program": "The DFT code, and the DFT code for spin–orbit coupling, in r²SCAN's locally collinear form", "energy_above_hull_meV_per_atom": 17, "band_gap_eV": 0.31, "band_gap_with_spin_orbit_eV": 0.39, "magnetic_order": "antiferromagnetic", "kind_of_order_is_decided_in_this_method": false}, "notes_on_the_results": {"notes": ["HSE06 can hold up moments and open a false gap in a compound of a 4d or 5d metal that is really a metal, as many ruthenates and molybdates are.", "HSE06 with spin–orbit coupling isn't set up here for magnets. The change that the coupling makes in r²SCAN would leave a gap of 1.54 eV, but what it does to this partly filled shell there needn't hold in HSE06.", "The remaining notes are on the crystal's structure and ground state.", "The crystal's relaxation began in space group C2/c with 16 atoms in the primitive cell, and didn't keep that symmetry.", "The two runs' gaps are 0.39 eV with the coupling and 0.34 eV without it. The gap with the coupling is given as it stands, so its difference from the ground state's own gap includes the change of PAW data. The spins' common axis was held where it started, and another may be lower in energy.", "With spin–orbit coupling, Ir's spin density can point many ways within each atom, and r²SCAN has no unique form for that. The run with it takes the locally collinear form, which follows the spin's direction at each point. The gap and Ir's spin can depend strongly on that choice, and on the code. The projected form, which is the DFT code's default and takes only the spin along one axis, tends to give narrower gaps, and the multicollinear form wider ones. None is known to be the most accurate."]}, "run_times": {"this_property": ["HSE06 single point with band energies (32 atoms, 12 k-points, bands at 3 k-points, spin-polarised): 87 s on 32 vCPUs (Intel Xeon)."]}}